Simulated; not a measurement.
{"formula": "Nb5Se8", "space_group": "P6_3/mmc", "property": "band gap", "method": {"name": "HSE06, without phonons or spin–orbit coupling", "program": "dft", "known_error": "In our tests HSE06 left no gap in two magnets that are measured to have one of about 1 eV or more."}, "notes": ["The calculation keeps the crystal's symmetry, so it could miss a gap that needs orbitals or charges to order, or atoms to pair.", "Spin–orbit coupling, which is left out, can open a gap in a partly filled 4d or 5d shell.", "The remaining notes are on the crystal's structure and ground state.", "r²SCAN can give a metal moments that are too large, or that the real one lacks, and can choose the wrong order."], "values": {"band_gap_eV": 0.0}, "structure": {"cell": {"a": 6.977, "c": 13.227}, "sites": [["Nb", "2a", 0, 0, 0], ["Nb", "2b", 0, 0, 0.25], ["Nb", "6h", 0.4931, 0.9862, 0.25], ["Se", "4f", "1/3", "2/3", 0.121], ["Se", "12k", 0.1682, 0.3364, 0.6251]], "relaxed_in": "r²SCAN", "starting_structure": "a guess, made by putting other elements into another crystal's structure, and relaxing or resizing it with learned potentials"}, "ground_state": {"method": "r²SCAN", "program": "dft", "energy_above_hull_meV_per_atom": 0, "band_gap_eV": 0.0, "magnetic_order": "ferromagnetic"}, "notes_on_the_results": {"notes": ["Neither spin has a gap at the Fermi level in HSE06."]}, "run_times": {"this_property": ["HSE06 single point with band energies, 2 runs (26 atoms, 32 k-points, bands at 6 k-points, spin-polarised): 2.7 to 4.3 min each on 32 vCPUs (AMD EPYC).", "PBEsol+U single point, 5 runs (26 atoms, 12 k-points, spin-polarised): 22 to 56 s each on 4 vCPUs (AMD EPYC), summing to 3.4 min.", "PBEsol+U search for the lowest filling of the orbitals (26 atoms, 12 k-points, spin-polarised, light settings): 4.5 min on 16 vCPUs (AMD EPYC).", "Together these used 5.1 vCPU-hours."]}}